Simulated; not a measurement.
{"formula": "LaCoAl6", "space_group": "P4/mmm", "property": "optical response and colour of a metal", "method": {"name": "r²SCAN", "program": "dft", "known_error": "In our tests on 21 metals, its reflectance near 633 nm missed the measured one by 4 percentage points in the median, but by 19 to 28 in copper, TiN and AuAl₂, and in an earlier test by 38 in VN."}, "notes": ["The spectrum is that of independent particles, without local fields or spin–orbit coupling. The free electrons' damping isn't calculated, but taken as 0.1 eV. The transitions between bands are smeared by 0.1 eV, and their lifetimes, which would smooth peaks and dips, are left out.", "A reflectance is a flat surface's at normal incidence, and the colour is that of its mirror reflection in daylight. They and ε are means over polarisations. The film is free-standing and has that mean ε, and the sunlight is AM1.5G. The sphere is far smaller than the wavelength, and a value for a range is a mean over photon energy.", "r²SCAN misplaces the f levels of La, so the transitions from or to them are unreliable.", "The lowest plasmon is taken as the first energy at which ε₁ rises through zero with an ε₂ under 2, or under 5 if that zero is sharp. The strongest peak of energy loss can lie far higher. Over 8 eV ε₁ often grazes zero, so the plasmon can be many eV wide, and another zero could have counted. Its energy hasn't been tested against measurement.", "The remaining notes are on the crystal's structure and ground state.", "r²SCAN puts the magnetic metals Cr, Fe and Co too low in energy beside many of their compounds, so one that has been made can seem unstable, most of all where that element is among its competing phases."], "structure": {"cell": {"a": 4.204, "c": 8.38}, "sites": [["La", "1a", 0, 0, 0], ["Co", "1b", 0, 0, 0.5], ["Al", "2h", 0.5, 0.5, 0.1499], ["Al", "4i", 0, 0.5, 0.3452]], "relaxed_in": "r²SCAN", "starting_structure": "a calculated one from the Alexandria database"}, "values": {"unscreened_plasma_energy_of_free_electrons_eV": 4.28, "least_unscreened_plasma_energy_over_polarisations_eV": 3.51, "polarisation_of_plasmon_and_onset": "across c", "lowest_plasmon_eV": 14.57, "interband_onset_eV": null, "reflectance_percent": {"450 nm": 58, "550 nm": 56, "633 nm": 55, "650 nm": 55}, "permittivity_at_633_nm": {"ε1": 2.8, "ε2": 24}, "interband_ε2": {"0.5 eV": 71, "0.75 eV": 40, "1 eV": 25, "1.25 eV": 21, "1.5 eV": 22, "2 eV": 24, "3 eV": 16, "5 eV": 8.4}, "colour_CIELAB": {"L*": 79, "a*": 1, "b*": -2, "C*": 2}, "sunlight_absorbed_by_an_opaque_piece_percent": 41, "daylight_through_a_10_nm_film_percent": 19, "width_of_hyperbolic_range_eV": 0.0, "absorption_of_a_small_sphere_in_water_um2_per_um3": {"400 to 700 nm": 13, "700 to 1350 nm": 5.7}, "mean_interband_ε2_from_800_to_2500_nm": 32}, "ground_state": {"method": "r²SCAN", "program": "dft", "energy_above_hull_meV_per_atom": 59, "magnetic_order": "none"}, "notes_on_the_results": {"notes": ["The free electrons' plasma energy is 4.28 eV (4.6 across c and 3.5 along c). The plasmon is given for light polarised across c, where the crystal conducts best. That polarisation's ε₁ first rises through zero at 1.31 eV, but with an ε₂ of 20 that is too damped to count as a plasmon. The lowest zero that is sharp, or has little loss, is the plasmon at 14.57 eV.", "For light polarised across c, the ε₂ of the transitions between bands is already over 1 at 0.3 eV, the lowest energy that is looked at, so no onset is given. A clear window, in which it stays under 1 just above the plasmon, is looked for only where the plasmon lies under 5 eV.", "At 633 nm, depending on the polarisation, it reflects 54% across c and 56% along c, a contrast of 3 points by the unrounded values.", "The absorption of a small sphere of it in water has no strong, clear peak between 0.5 and 5 eV, but rises to 63 μm² per μm³ by 5 eV. The sphere's plasmon needs ε₁ near −3.5 and a small ε₂.", "From 2.02 eV to 2.58 eV, ε₁ is negative for one polarisation and positive for another, and that is the widest of several such stretches. But to count as hyperbolic it has to be larger in size than ε₂ in both, and no such range is 0.05 eV wide. Within that stretch it comes nearest at 2.13 eV, where ε is 1.9 + 25i across c and −1.8 + 23i along c."]}, "run_times": {"this_property": ["r²SCAN single point with independent-particle optics (8 atoms, 400 k-points, 100-point k-mesh for the optics, 85 bands, k·p interpolation between the k-points): 44 s on 4 vCPUs (AMD EPYC)."]}}